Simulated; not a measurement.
{"formula": "LaMg3P3", "space_group": "P6_3/mmc", "property": "effective masses", "method": {"name": "r²SCAN without spin–orbit coupling or phonons, as the bare bands' conductivity masses, averaged over each edge's carriers at 300 K", "program": "The DFT code and BoltzTraP2 26.3.1", "known_error": "In our tests against HSE06 with spin–orbit coupling, r²SCAN's mean masses were 8% off for the electrons of 12 semiconductors and 13% off for the holes of nine, which were mostly too light."}, "notes": ["A carrier's mass is the harmonic mean over directions.", "The distance to the next band is the least at one k-point, among the states within 0.1 eV of the edge.", "Spin–orbit coupling splits a degenerate valence top, and can make the holes' density-of-states mass lighter.", "The remaining notes are on the crystal's structure and ground state.", "The gap in r²SCAN is typically 20 to 30% too narrow, by our tests."], "structure": {"cell": {"a": 4.254, "c": 21.065}, "sites": [["La", "2a", 0, 0, 0], ["Mg", "2c", "1/3", "2/3", 0.25], ["Mg", "4f", "1/3", "2/3", 0.6322], ["P", "2d", "1/3", "2/3", 0.75], ["P", "4f", "1/3", "2/3", 0.0834]], "relaxed_in": "r²SCAN", "starting_structure": "a calculated one, made by putting other elements into a structure from the Materials Project or the Crystallography Open Database and relaxing it with the learned potential PET-OMat"}, "values": {"electron_mass_mₑ": 0.52, "electron_masses_by_direction_mₑ": {"in the ab plane": 0.41, "along c": 1.2}, "electron_density_of_states_mass_mₑ": 1.4, "effective_density_of_conduction_states_at_300_K_per_cm3": 4.2e+19, "conduction_bottom_at": "M", "distance_to_the_next_conduction_band_eV": 0.0, "hole_mass_mₑ": 1.5, "hole_masses_by_direction_mₑ": {"in the ab plane": 1.2, "along c": 3.0}, "hole_density_of_states_mass_mₑ": 2.3, "effective_density_of_valence_states_at_300_K_per_cm3": 8.5e+19, "valence_top_at": "Γ", "distance_to_the_next_valence_band_eV": 0.0}, "ground_state": {"method": "r²SCAN", "program": "dft", "energy_above_hull_meV_per_atom": 19, "magnetic_order": "none"}, "notes_on_the_results": {"notes": ["Two bands meet at the valence top."]}, "run_times": {"this_property": ["r²SCAN single point with band energies (14 atoms, 54 k-points, bands at 28 k-points): 15 s on 4 vCPUs (AMD EPYC).", "r²SCAN single point with band energies, 5 runs (14 atoms, 54 k-points): from 13 s (bands at 127 k-points) to 21 s (bands at 320 k-points) on 16 vCPUs (AMD EPYC), summing to 83 s.", "BoltzTraP2, band interpolation and Boltzmann transport (14 atoms, 11 bands, 405 irreducible k-points): 14 s on 4 vCPUs (Intel Xeon).", "Together these used 24 vCPU-minutes."]}}